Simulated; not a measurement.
{"formula": "Cs3Rb2NpF9", "space_group": "P-3m1", "property": "refractive index and optical absorption", "method": {"name": "r²SCAN by independent particles, moved to HSE06's gap, without excitons, local fields, phonons or spin–orbit coupling", "program": "dft", "known_error": "We have no test on magnets, and in our tests on 54 other crystals with direct gaps over 1.2 eV, it missed the refractive index measured below the gap by 3% on average."}, "notes": ["Spin–orbit coupling, which is left out, splits a partly filled f shell, and may change the gap and this spectrum markedly.", "The onsets share the error of HSE06's gap. We have no test on such magnets, and in our tests on four magnetic dioxides of actinides HSE06 missed the measured gap by 0.3 eV on average.", "The remaining notes are on the crystal's structure and ground state.", "A partly filled 5f shell has several states in r²SCAN, and a calculation can end in one that is up to 0.1 eV per atom above the lowest, with another gap and another ranking of the magnetic orders.", "The ground state's moments on neptunium are the spins alone, without the orbital moments that spin–orbit coupling brings. The real moments on neptunium, and their order, may be quite different, or they may vanish.", "r²SCAN puts the filled 5f levels of neptunium too high and the empty ones too low, so the real gap may be much wider than r²SCAN's, as it was by 1.5 to 2 eV in our tests of three dioxides.", "With spin–orbit coupling a gap in r²SCAN is usually too narrow, so it needn't be nearer the real one than the gap without.", "r²SCAN can choose the wrong magnetic order, or give one to a crystal that really has none."], "caution": "Some of these results are doubtful; see the notes after them.", "values": {"refractive_index_at_long_wavelengths": 1.43, "electronic_permittivity": 2.06, "refractive_index_at_589_nm": 1.44, "refractive_index_at_589_nm_by_polarisation": {"across c": 1.44, "along c": 1.45}, "birefringence_at_long_wavelengths": 0.011, "birefringence_at_589_nm": 0.011, "abbe_number": 83, "onset_of_direct_absorption_at_1_per_μm_eV": 6.24, "onset_above_band_gap_eV": 2.04, "onset_of_direct_absorption_at_10_per_μm_eV": 8.16, "direct_absorption_at_589_nm_per_μm": 0, "efficiency_of_an_ideal_solar_cell_0.5_μm_thick_by_direct_absorption_percent": 0.0}, "structure": {"cell": {"a": 7.085, "c": 8.769}, "sites": [["Cs", "1a", 0, 0, 0], ["Cs", "2d", "1/3", "2/3", 0.2295], ["Rb", "2d", "1/3", "2/3", 0.8044], ["Np", "1b", 0, 0, 0.5], ["F", "3e", 0.5, 0, 0], ["F", "6i", 0.1403, 0.8597, 0.6497]], "relaxed_in": "r²SCAN", "starting_structure": "a calculated one from the Alexandria database"}, "ground_state": {"method": "r²SCAN", "program": "dft", "energy_above_hull_meV_per_atom": 47, "magnetic_order": "antiferromagnetic", "kind_of_order_is_decided_in_this_method": false}, "notes_on_the_results": {"notes": ["Every transition is moved up by 2.17 eV, which makes the least direct gap 4.20 eV, as in HSE06. That is also its band gap.", "The transition across r²SCAN's least direct gap is forbidden or nearly so: its Kane energy 2|p|²/m is under 0.01 eV. No transition at that point up to 3.0 eV higher has a mean Kane energy of 1 eV.", "Direct absorption that is under 1 per μm, but can still matter in a thick piece, begins at the least direct gap of 4.20 eV.", "Some polarisation reaches 1 per μm at 6.16 eV, and at 6.29 eV all of them do, a spread of 0.13 eV. By axis, it is first reached at 6.29 eV across c and 6.16 eV along c. In between, the strongest absorption falls back to 0.68 per μm, at 6.20 eV.", "Up to 11 eV, the mean ε₂, smoothed by 0.1 eV, has 5 peaks, of which the lowest in energy and the most prominent are 0.89 at 8.3 eV, 0.98 at 9.3 eV, 1.0 at 9.9 eV and 1.6 at 10.8 eV.", "The shift exceeds the gap that it corrects, so the strength of the absorption near the edge is uncertain. Where that absorption is strong, the index is uncertain too, even at long wavelengths. In a magnet one shift for all transitions is crude, and those within an ion's own shell, which colour many such crystals, are missing. With Np, spin–orbit coupling could lower the edge by anything from almost nothing to about 1.2 eV, and no value from this spectrum is corrected for that. If p, d or f levels of Np form a band edge, spin–orbit coupling mixes them, which can brighten a weak or forbidden transition, though not one that parity forbids, and can shrink the spread between polarisations. r²SCAN misplaces the f levels of Np, so the transitions from or to them are unreliable.", "The remaining notes are on the crystal's structure and ground state.", "The magnetic order is undecided, since the states that were compared may fill their orbitals differently."]}, "run_times": {"this_property": ["HSE06 single point with band energies, 2 runs (30 atoms, 12 k-points, bands at 8 k-points, spin-polarised): 14 to 19 min each on 32 vCPUs (Intel Xeon).", "PBEsol+U single point, 2 runs (30 atoms, 4 k-points, spin-polarised): 19 to 25 s each on 4 vCPUs (Intel Xeon).", "PBEsol+U search for the lowest filling of the orbitals (30 atoms, 4 k-points, spin-polarised, light settings): 4.5 min on 4 vCPUs (Intel Xeon).", "r²SCAN single point with independent-particle optics, 2 runs (30 atoms, 18 k-points, spin-polarised): 93 s (1 k-point for the optics, 76 empty bands) and 51 min (162 empty bands, k·p interpolation between the k-points) on 16 vCPUs (Intel Xeon).", "Together these used 32 vCPU-hours."]}}